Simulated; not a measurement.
{"material": "amorphous Si₅₂Mg₃₇Al₁₁ oxide", "nominal_atomic_percent": {"Al": 4.27, "Mg": 14.37, "O": 61.17, "Si": 20.19}, "how_its_cells_were_made": "The learned potential PET-MAD-S 1.6 cooled 6 melts of about 98 atoms (starting temperature 3900 to 4300 K) at 86 to 95 K/ps, with its pressure corrected to DFT's, to 45% of their starting temperature, and then to 300 K in a few ps. VASP, in r²SCAN+rVV10 without spin, then relaxed each glass's atoms and volume at 0 K. Springs kept the hot anions from pairing. So fast a quench leaves more disorder than a real glass has, and the composition may really crystallise or unmix.", "cells": 6, "density": {"method": "The volume that VASP's r²SCAN+rVV10 gave after the learned potential's quench.", "known_error": "It was 4% from the measured density (root mean square) in 45 oxide glasses and dense films.", "g_per_cm3": 2.69}, "thermal_conductivity": {"method": "Calculated by the harmonic theory of Allen and Feldman, in r²SCAN+rVV10 without spin, by our plane-wave PAW DFT code. That relaxed each cell's atoms again at its volume, to 0.003 eV/Å, and found its force constants by perturbation theory, at 500 eV and Γ. They were interpolated to 4×4×4 wavevectors, with the long-ranged forces of the Born charges. A mode's diffusivity sums its couplings to the others by the heat flux, and we gave that sum's delta function a Gaussian's standard deviation of 1.4 to 1.5 meV, which is four spacings of the lower half of the modes. The modes have Bose–Einstein statistics, and the structure is frozen at every temperature. Anharmonicity, the long free paths of sound waves, any electrons' heat and a film's interfaces are left out.", "known_error": "It usually reads low, and it failed its check on films. For about 55 bulk oxide glasses at room temperature, it gave a median 0.8 of the measured value, and 0.65 to 1.1 for eight in ten. About a quarter of those were measured as diffusivities, which we multiplied by our own heat capacities. For 19 oxide and nitride films the median was 0.8 too, but that range was 0.5 to 1.6, and it predicted the changes between one laboratory's films no better than assuming none. In–Zn and In–Ga–Zn oxides read 0.45 to 0.75, and no oxide of Hf or Zr could be checked. Other temperatures are nearly unchecked, and the cold values can be much lower still, as Si₃N₄'s was at 100 K.", "numerical_tests": "In tests on three to fourteen oxide cells each, other k-points, a higher cutoff or HSE06 moved the value at 300 K by under 2%. Twice the atoms moved Al₂O₃'s by 2%, and SiO₂'s by −1 ± 8%. VASP's force constants, with our own sum, agreed within 3% in two cells.", "at_300_k_w_per_m_k": 1.06, "its_standard_error_over_the_cells": 0.01, "by_cell_at_300_k_w_per_m_k": {"1": 1.12, "2": 1.05, "3": 1.05, "4": 1.06, "5": 1.02, "6": 1.02}, "thermal_diffusivity_at_300_k_mm2_per_s": 0.495, "by_temperature_w_per_m_k": {"100 K": 0.492, "150 K": 0.714, "200 K": 0.869, "250 K": 0.977, "300 K": 1.06, "400 K": 1.16, "500 K": 1.22, "600 K": 1.26}}, "minimum_thermal_conductivity": {"method": "Cahill and Pohl's formula, for comparison, with the speeds of sound from Voigt's averages of VASP's r²SCAN+rVV10 elastic constants. For those a learned potential proposed how the ions follow a strain.", "known_error": "For about 75 oxides and nitrides, the value at 300 K was a median 1.0 times the measured one, and 0.7 to 1.6 for eight in ten. Such cells' Young's moduli average about a fifth under the measured ones, so the speeds are probably a tenth low.", "longitudinal_and_transverse_speeds_km_per_s": [6.49, 3.71], "at_300_k_w_per_m_k": 1.2, "at_high_temperature_w_per_m_k": 1.4}, "thermodynamics": {"method": "Our harmonic sums over the same r²SCAN+rVV10 modes of our DFT code, at constant volume.", "known_error": "They weren't checked against measurements. They leave out anharmonicity, expansion, the glass transition and the configurational entropy.", "heat_capacity_j_per_g_k": {"100 K": 0.27, "150 K": 0.441, "200 K": 0.583, "250 K": 0.699, "300 K": 0.792, "400 K": 0.926, "500 K": 1.01, "600 K": 1.07}, "vibrational_entropy_at_300_k_j_per_k_and_mole_of_atoms": 14.6, "zero_point_energy_mev_per_atom": 93.7}, "vibrations": {"method": "Our sums over the same harmonic r²SCAN+rVV10 modes and Allen–Feldman diffusivities of our DFT code, with the cells pooled. A participation ratio is 1 where all atoms share a mode's energy equally.", "known_error": "They weren't checked against measurements. In four cells of various glasses, VASP's wavenumbers agreed within about 5 cm⁻¹ (root mean square). So small a cell describes the lowest band poorly, and overstates a localised mode's participation ratio.", "columns": ["per cent of the modes", "their mean diffusivity in mm²/s", "per cent of the conductivity at 300 K", "their mean participation ratio at Γ", "per cent of the infrared intensity at Γ, by the Born charges of every cell"], "by_wavenumber_per_cm": {"0 to 100": [4.4, 0.988, 13.5, 0.47, 0.3], "100 to 200": [12.7, 0.689, 26.6, 0.47, 1.7], "200 to 300": [14.6, 0.572, 23.5, 0.45, 4.3], "300 to 400": [14.0, 0.465, 16.3, 0.47, 7.6], "400 to 500": [12.7, 0.373, 10.4, 0.46, 11.7], "500 to 600": [9.4, 0.271, 4.8, 0.37, 8.4], "600 to 700": [5.9, 0.198, 1.8, 0.28, 5.3], "700 to 800": [5.0, 0.157, 1.0, 0.23, 5.5], "800 to 900": [4.5, 0.11, 0.5, 0.12, 11.7], "900 to 1000": [6.5, 0.157, 0.7, 0.15, 17.9], "1000 to 1100": [6.6, 0.216, 0.8, 0.17, 17.2], "1100 to 1200": [3.4, 0.233, 0.3, 0.1, 7.7], "1200 to 1300": [0.2, 0.216, 0.0, 0.06, 0.7]}}, "dielectric_response": {"method": "Perturbation theory in r²SCAN+rVV10 by our DFT code, on a shifted 2×2×2 mesh, with the ions' part from the harmonic modes at Γ. One soft mode can dominate that part in a cell, so these are medians over every cell.", "known_error": "These weren't themselves checked against measurements. In 356 oxide cells both constants were a median 2% above those of a method in VASP, whose static constant erred by about 25% against measured oxides. That one was 1.6 to 1.8 times too high for five of nine films with much La or Zr, and only 0.4 to 0.6 of the four highest measured constants, those of Nb₂O₅, SrTa₂O₆, LaLuO₃ and a bismuth borate.", "electronic_dielectric_constant": 2.48, "static_dielectric_constant": 6.32, "mean_born_charges_e": {"Al": 2.68, "Mg": 2.03, "O": -1.68, "Si": 3.08}}, "run_times": ["r²SCAN+rVV10 relaxation, perturbation theory with a field and Allen–Feldman sums in our DFT code, 6 runs (98 to 100 atoms): 330 to 536 s each on 16 vCPUs (AMD EPYC)."]}